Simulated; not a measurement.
{"formula": "Ca2PtZn4Ga3", "space_group": "P-4m2", "property": "orbital make-up of the electronic states", "method": {"name": "r²SCAN, with Löwdin's projections of the states", "program": "our DFT code", "known_error": "In our tests on 61 crystals, our DFT code and VASP agreed within 0.05 eV on a centre and 1 point on a share nine times in ten, but another choice of orbitals often changes a share by 10 to 60% of itself, and typically moves a centre by 0.1 eV, or by 0.3 for an early metal's d and 0.7 for a metal's p."}, "notes": ["Our DFT code projects the states on free atoms' orbitals, made orthogonal by Löwdin's method, and our own script averages over energy, so counts and shares are approximate.", "A shell's centre is the mean energy of the middle 80% of its filled states, over all its element's atoms, and its marks are the means around their 10% and 90% points. Its count includes its share of the bonds, so a formally empty shell has one too.", "In our tests against measurement (in arXiv:1505.05245 and arXiv:2007.11150), r²SCAN put the d states of Zn and Cd 1.6 to 3.2 eV too high.", "Energies are from the Fermi level, and states are counted down to −12 eV, or −17 for Zn 3d, Ga 4s and Ga 4p. A shell may have gaps between its marks, so its centre is a mean and needn't be a level. Weight in a distant band can pull a mark far out, and the centre too.", "Densities of states are of both spins, and are converged to about 5%, except beside narrow peaks and in dips. Those at the Fermi level are averaged over about 0.1 eV, so beside a steep edge they take in its tail.", "The rest of the states lies in shells that aren't named, such as most elements' outer s, or in no orbital, as between the atoms. Most metals' empty p shells aren't projected on, so their neighbours' counts and shares take in part of that weight.", "The empty d shell of Ca is projected on for the shares, and not for the counts.", "The d shell of Ca is wide enough to take in part of the neighbours' states, so its weight at the Fermi level can be too high.", "These states are calculated without spin–orbit coupling, which would split Pt 5d."], "structure": {"cell": {"a": 4.195, "c": 10.613}, "sites": [["Ca", "2g", 0, 0.5, 0.2464], ["Pt", "1a", 0, 0, 0], ["Zn", "1c", 0.5, 0.5, 0.5], ["Zn", "1d", 0, 0, 0.5], ["Zn", "2g", 0, 0.5, 0.8665], ["Ga", "1b", 0.5, 0.5, 0], ["Ga", "2g", 0, 0.5, 0.6356]], "relaxed_in": "r²SCAN", "starting_structure": "a calculated one from the Alexandria database"}, "values": {"filled_shells": {"Pt 5d": {"electrons_per_atom": 9.3, "centre_eV": -3.18, "lower_mark_eV": -5.1, "upper_mark_eV": -1.7}, "Zn 3d": {"electrons_per_atom": 10.0, "centre_eV": -7.54, "lower_mark_eV": -7.9, "upper_mark_eV": -7.2}, "Ga 4s": {"electrons_per_atom": 1.6, "centre_eV": -6.54, "lower_mark_eV": -9.1, "upper_mark_eV": -2.0}, "Ga 4p": {"electrons_per_atom": 3.3, "centre_eV": -2.63, "lower_mark_eV": -6.5, "upper_mark_eV": -0.5}}, "states_at_the_fermi_level_per_eV_per_atom": 0.42, "mean_states_per_eV_per_atom_in_ranges_from_the_fermi_level": {"−1.5 to 0 eV": 0.41, "−0.3 to 0 eV": 0.36, "0 to 0.3 eV": 0.42, "0 to 1.5 eV": 0.33}, "shares_at_the_fermi_level_percent": {"Ga 4p": 40, "Ca 3d": 24, "Pt 5d": 8, "Ga 4s": 3, "Zn 3d": 1, "the rest": 24}, "states_at_the_fermi_level_per_eV_per_atom_of_its_element": {"Ca 3d": 0.51, "Pt 5d": 0.33, "Zn 3d": 0.015, "Ga 4s": 0.044, "Ga 4p": 0.56}}, "ground_state": {"method": "r²SCAN", "program": "our DFT code", "energy_above_hull_meV_per_atom": 70, "magnetic_order": "none"}, "notes_on_the_results": {"notes": ["Within 1.5 eV of the Fermi level the density of states, per eV and atom and averaged over about 0.1 eV, is highest (0.49) at −1.00 eV. Within 1.5 eV of the Fermi level it is lowest (0.20) at the upper end of that range."]}, "run_times": {"this_property": ["Our DFT code, r²SCAN single point with density of states, 2 runs (10 atoms, 324 k-points, 1,792-point k-mesh for the density of states): 29 to 32 s each on 16 vCPUs (AMD EPYC).", "Of these, the runs added for the analysis of the shells (methods run: r²SCAN) used 7.7 vCPU-minutes.", "Of these, the runs added for the analysis of the Fermi level (methods run: r²SCAN) used 8.5 vCPU-minutes.", "A calculation may also rest on runs that weren't added for it."]}}